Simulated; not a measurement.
{"formula": "Rb3In3RhO8", "space_group": "R-3m", "property": "relaxed structure and formation energy", "method": {"name": "r²SCAN", "program": "dft", "known_error": "On oxides and halides in our tests, it missed measured formation enthalpies by 0.07 eV per atom and volumes by 1% on average. Its competing phases and elements may have used any of our builds. Put on one zero, their energies agreed within 0.13 meV per atom in nine of ten, but about one magnetic run in fifty ended in another state."}, "notes": ["A learned potential took the relaxation's first steps, and DFT finished it. No distortion of lower symmetry was looked for, except any that an order of spins or orbitals brings, so the crystal may be unstable against one.", "The hull is built from a list of measured and predicted phases of these elements, in the same method. Most of those were relaxed by a learned potential and then loosely by DFT, which in a few left the potential's cell as it was.", "In our tests the cohesive energies of 22 transition metals missed by 0.4 eV per atom on average, and a compound carries its elements' errors in proportion.", "A label such as O1 counts that element's sites, in the structure's order.", "The formation energy is relative to bcc Rb, tetragonal In, fcc Rh and O₂ molecules.", "Our list of phases has no other structure of this formula, so none was compared.", "The calculation leaves out spin–orbit coupling, which is strong on Rh, and can change or remove the moments, and with them the order and any gap.", "r²SCAN can choose the wrong magnetic order, or give one to a crystal that really has none."], "caution": "Some of these results are doubtful; see the notes after them.", "values": {"formation_energy_eV_per_atom": -1.585, "energy_above_hull_meV_per_atom": 16, "cohesive_energy_eV_per_atom": 4.09, "band_gap_eV": 0.15, "gap_is_direct": false, "least_direct_gap_eV": 0.23, "density_g_per_cm3": 5.79, "volume_Å3_per_atom": 15.89, "magnetic_order": "ferromagnetic", "kind_of_order_is_decided_in_this_method": false, "net_moment_μB_per_formula_unit": 1.0, "dimensions_of_bonding": 3, "is_polar": false, "nearest_neighbours_Å": {"Rh–O": 2.04, "In–O": 2.18, "Rb–O": 2.84}, "neighbours": {"Rb": "6 O at 2.84 Å", "In": "6 O (2 at 2.18 and 4 at 2.22 Å) [InO₆ octahedron, angles 76 to 104°]", "Rh": "6 O at 2.04 Å [RhO₆ octahedron, angles 84 to 96°]", "O1": "3 In at 2.18 Å and 3 Rb at 2.84 Å", "O2": "1 Rh at 2.04 Å, 2 In at 2.22 Å and 2 Rb at 2.84 Å"}, "shortest_distances_of_other_pairs_Å": {"Rb–Rb": 3.26, "In–In": 3.26, "In–Rh": 3.26, "Rb–In": 3.74, "Rb–Rh": 3.74}, "lowest_mixture_of_other_formulas": [{"formula": "RbInO2", "space_group": "R-3m", "share_of_atoms": 0.4, "formation_energy_eV_per_atom": -1.737, "structure_is_by_analogy": true}, {"formula": "RbIn3O5", "space_group": "Pnma", "share_of_atoms": 0.3, "formation_energy_eV_per_atom": -1.804, "structure_is_from": "the Materials Project"}, {"formula": "Rb3Rh2O6", "space_group": "R-3", "share_of_atoms": 0.183, "formation_energy_eV_per_atom": -1.237, "structure_is_by_analogy": true}, {"formula": "RbRh2O4", "space_group": "Pmmn", "share_of_atoms": 0.117, "formation_energy_eV_per_atom": -1.182, "structure_is_by_analogy": true}], "energy_above_that_mixture_meV_per_atom": 16}, "structure": {"cell": {"a": 6.529, "c": 19.372}, "sites": [["Rb", "9d", 0.5, 0, 0.5], ["In", "9e", 0.5, 0, 0], ["Rh", "3a", 0, 0, 0], ["O", "6c", 0, 0, 0.2765], ["O", "18h", 0.155, 0.845, 0.0543]], "relaxed_in": "r²SCAN", "before_relaxation": {"source": "a calculated one from the Alexandria database", "space_group": "R-3m", "cell": {"a": 6.63, "c": 19.548}, "sites": [["Rb", "9d", 0.5, 0, 0.5], ["In", "9e", 0.5, 0, 0], ["Rh", "3a", 0, 0, 0], ["O", "6c", 0, 0, 0.276], ["O", "18h", 0.1548, 0.8452, 0.0546]]}}, "notes_on_the_results": {"notes": ["Another state ties with parallel spins, which are shown by convention.", "The lowest orders that were compared lie within 1 meV per magnetic atom of each other, so in this method the crystal would order only below about 10 K, if at all, unless other pairs of spins couple more strongly.", "Through its 6 O, In shares edges with 4 In and 2 Rh. Through its 6 O, Rh shares edges with 6 In. That count leaves out Rb.", "The magnetic order is undecided, since the lowest states are too close to rank with confidence.", "The gap depends on the order: in r²SCAN and on the same k-points, another state, with opposed spins and no net moment, has a gap that is 0.11 eV wider.", "The band gap is indirect, from the zone-boundary point k = (0, 0, 1.5) to Γ. Both edges of the gap belong to the minority spin. The least direct gap within one spin lies at Γ. Here k is in the reciprocal axes of the conventional cell.", "Without a U, the gap in r²SCAN of a compound with moments on an open d shell can be several times too narrow."]}, "run_times": {"relaxation_and_ground_state": ["The learned potential PET-MAD, first guess at the structure, which DFT may not use (15 atoms): 13 s on 4 vCPUs (AMD EPYC).", "r²SCAN single point, 5 runs (15 atoms): from 9 s (108 k-points, light settings) to 25 s (108 k-points, spin-polarised, light settings) on 4 vCPUs (Intel Xeon), summing to 87 s.", "r²SCAN single point, 6 runs (spin-polarised): from 5 s (15 atoms, 196 k-points) to 26 s (30 atoms, 98 k-points) on 16 vCPUs, summing to 79 s.", "r²SCAN relaxation (15 atoms, 108 k-points, spin-polarised, 5 steps): 6 s on 16 vCPUs (AMD EPYC).", "r²SCAN single point with band energies, 2 runs (15 atoms, 196 k-points, spin-polarised): 10 s (bands at 66 k-points) and 19 s (bands at 13 k-points) on 16 vCPUs.", "Together these used 37 vCPU-minutes."]}}